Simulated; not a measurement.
{"formula": "Sc2ZrCuO", "space_group": "P4/mmm", "property": "relaxed structure and formation energy", "method": {"name": "r²SCAN", "program": "dft", "known_error": "On compounds other than oxides and halides in our tests, it missed measured formation enthalpies by 0.06 eV per atom and volumes by 1.6% on average. Its competing phases and elements may have used any of our builds. Put on one zero, their energies agreed within 0.13 meV per atom in nine of ten, but about one magnetic run in fifty ended in another state."}, "notes": ["A learned potential took the relaxation's first steps, and DFT finished it. No distortion of lower symmetry was looked for, except any that an order of spins or orbitals brings, so the crystal may be unstable against one.", "The hull is built from a list of measured and predicted phases of these elements, in the same method. Most of those were relaxed by a learned potential and then loosely by DFT, which in a few left the potential's cell as it was.", "In our tests the cohesive energies of 22 transition metals missed by 0.4 eV per atom on average, and a compound carries its elements' errors in proportion.", "The states at the Fermi level are averaged over about 0.1 eV.", "The formation energy is relative to hcp Sc (ferromagnetic in r²SCAN, unlike the real metal; the moments lower that metal by about 40 meV per Sc atom), ω-Zr (lower in r²SCAN than its usual form), fcc Cu and O₂ molecules.", "Our list of phases has no other structure of this formula, so none was compared.", "r²SCAN binds monovalent Cu in oxides too weakly against divalent Cu and the metal, by about 0.1 eV for each Cu atom in our test against measurement. So it makes Cu₂O unstable against CuO and Cu, though the real one is stable."], "structure": {"cell": {"a": 4.298, "c": 4.412}, "sites": [["Sc", "2e", 0, 0.5, 0.5], ["Zr", "1a", 0, 0, 0], ["Cu", "1c", 0.5, 0.5, 0], ["O", "1b", 0, 0, 0.5]], "relaxed_in": "r²SCAN", "before_relaxation": {"source": "a calculated one from the Alexandria database", "space_group": "P4/mmm", "cell": {"a": 4.32, "c": 4.444}, "sites": [["Sc", "2e", 0, 0.5, 0.5], ["Zr", "1a", 0, 0, 0], ["Cu", "1c", 0.5, 0.5, 0], ["O", "1b", 0, 0, 0.5]]}}, "values": {"formation_energy_eV_per_atom": -1.293, "energy_above_hull_meV_per_atom": 135, "cohesive_energy_eV_per_atom": 5.39, "band_gap_eV": 0.0, "states_at_fermi_level_per_eV_per_atom": 0.46, "unenhanced_sommerfeld_coefficient_mJ_per_K2_per_mol_of_atoms": 1.08, "density_g_per_cm3": 5.31, "volume_Å3_per_atom": 16.3, "magnetic_order": "none", "dimensions_of_bonding": 3, "is_polar": false, "nearest_neighbours_Å": {"Sc–O": 2.15, "Zr–O": 2.21, "Zr–Cu": 3.04}, "neighbours": {"Sc": "2 O at 2.15 Å (180° apart), 4 Sc at 3.04 Å, 4 Zr at 3.08 Å and 4 Cu at 3.08 Å", "Zr": "2 O at 2.21 Å (180° apart), 4 Cu at 3.04 Å and 8 Sc at 3.08 Å", "Cu": "4 Zr at 3.04 Å and 8 Sc at 3.08 Å [cuboctahedron]", "O": "4 Sc at 2.15 Å and 2 Zr at 2.21 Å [OSc₄Zr₂ octahedron]"}, "lowest_mixture_of_other_formulas": [{"formula": "Sc3CuO", "space_group": "R-3c", "share_of_atoms": 0.571, "formation_energy_eV_per_atom": -1.478, "structure_is_from": "our own calculations"}, {"formula": "Zr2Cu", "space_group": "I4/mmm", "share_of_atoms": 0.257, "formation_energy_eV_per_atom": -0.128, "structure_is_from": "the Materials Project"}, {"formula": "Sc2O3", "space_group": "Ia-3", "share_of_atoms": 0.143, "formation_energy_eV_per_atom": -3.857, "structure_is_from": "the Materials Project"}, {"formula": "Zr", "share_of_atoms": 0.029}], "energy_above_that_mixture_meV_per_atom": 135}, "notes_on_the_results": {"notes": ["No lower state came from starting with parallel or opposed spins."]}, "run_times": {"relaxation_and_ground_state": ["The learned potential PET-MAD, first guess at the structure, which DFT may not use (5 atoms): 13 s on 4 vCPUs (AMD EPYC).", "r²SCAN single point, 13 runs: from 7 s (5 atoms, 400 k-points, light settings) to 30 s (10 atoms, 192 k-points, spin-polarised, light settings) on 4 vCPUs (Intel Xeon), summing to 3.7 min.", "r²SCAN relaxation (5 atoms, 432 k-points, 5 steps): 18 s on 4 vCPUs (Intel Xeon).", "r²SCAN single point with band energies (5 atoms, 588 k-points, bands at 249 k-points): 17 s on 4 vCPUs (Intel Xeon).", "Together these used 18 vCPU-minutes."]}}